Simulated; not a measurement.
{"formula": "CsIO4", "space_group": "Pnma", "property": "effective masses", "method": {"name": "r²SCAN without spin–orbit coupling or phonons, as the bare bands' conductivity masses, averaged over each edge's carriers at 300 K", "program": "The DFT code and BoltzTraP2 26.3.1", "known_error": "We have no test on bands as narrow as its holes', whose masses depend strongly on the functional, and whose real carriers often hop as small polarons, while in our tests the electrons' masses of 12 semiconductors were 8% off HSE06's."}, "notes": ["A carrier's mass is the harmonic mean over directions.", "The distance to the next band is the least at one k-point, among the states within 0.1 eV of the edge.", "Values are capped at 50 mₑ. A heavier mass is only rough, and the interpolation's noise can make it far too light.", "Coordinates of k are in the reciprocal axes of the conventional cell.", "The remaining notes are on the crystal's structure and ground state.", "The gap in r²SCAN is typically 20 to 30% too narrow, by our tests."], "structure": {"cell": {"a": 5.821, "b": 6.063, "c": 14.426}, "sites": [["Cs", "4c", 0.0214, 0.25, 0.1298], ["I", "4c", 0.4592, 0.25, 0.8835], ["O", "4c", 0.1359, 0.25, 0.5162], ["O", "4c", 0.1646, 0.25, 0.9164], ["O", "8d", 0.0171, 0.0107, 0.6834]], "relaxed_in": "r²SCAN", "starting_structure": "a measured one from the Crystallography Open Database"}, "values": {"electron_mass_mₑ": 0.81, "electron_masses_by_direction_mₑ": {"along b": 0.77, "along c": 0.81, "along a": 0.85}, "electron_density_of_states_mass_mₑ": 0.78, "effective_density_of_conduction_states_at_300_K_per_cm3": 1.7e+19, "conduction_bottom_at": "Γ", "distance_to_the_next_conduction_band_eV": 0.23, "hole_mass_mₑ": 14, "hole_masses_by_direction_mₑ": {"along b": 5.9, "along c": 42, "along a": "over 50"}, "hole_density_of_states_mass_mₑ": 16, "effective_density_of_valence_states_at_300_K_per_cm3": 1.6e+21, "valence_top_at": "near k = (0.26, 0, 0)", "distance_to_the_next_valence_band_eV": 0.0}, "ground_state": {"method": "r²SCAN", "program": "dft", "energy_above_hull_meV_per_atom": 108, "magnetic_order": "none"}, "notes_on_the_results": {"notes": ["The valence band comes within 0.02 eV of its top at Γ too.", "Holes, whose edge lies at a point near k = (0.26, 0, 0): 5.90 mₑ along b, 41.5 along c and 51 along a, with a harmonic mean of 14.1. Their band comes within 0.02 eV of that edge at Γ, where the gap counts as direct. Their density-of-states mass, with all bands and valleys, is 16.3 mₑ. At the edge's own wavevector, the next band lies 0.03 eV lower. Among the states within 0.1 eV of the edge, that vertical distance falls to zero."]}, "run_times": {"this_property": ["r²SCAN single point with band energies, 6 runs (24 atoms, 18 k-points): from 14 s (bands at 27 k-points) to 55 s (bands at 320 k-points) on 16 vCPUs (AMD EPYC), summing to 2.8 min.", "BoltzTraP2, band interpolation and Boltzmann transport (24 atoms, 15 bands, 260 irreducible k-points): 9 s on 4 vCPUs (AMD EPYC).", "Together these used 45 vCPU-minutes."]}}